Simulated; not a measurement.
{"formula": "PbS3", "space_group": "P2_1/m", "property": "electronic permittivity and Born charges", "method": {"name": "HSE06 perturbation theory, with the ions held, on the structure from r²SCAN+rVV10", "program": "dft", "known_error": "In our tests of HSE06 on 19 crystals without moments, the electronic permittivity was typically 2% from the measured one, and at worst 35% too low."}, "notes": ["The indices and the reflectance, at normal incidence, hold well below the gap and above the vibrations, and the polarisability is by Clausius and Mossotti's relation. A single permittivity is a mean over directions, and the single index and the reflectance follow from the mean electronic permittivity. The principal indices are listed lowest first, and the birefringence is their spread.", "Tensors have x along a and y in the plane of a and b, and a Born tensor is that of the atom at its site's listed position, with a row for each direction of the field. An element's sites are numbered in the structure's order.", "The structure's stability wasn't tested in HSE06.", "The values leave out spin–orbit coupling.", "The remaining notes are on the crystal's structure and ground state.", "Without spin–orbit coupling, the gap in r²SCAN+rVV10 of a compound of Pb, Bi or Po can be far wider than the real one, as it is in PbTe and Bi₂Te₃."], "caution": "Some of these results are doubtful; see the notes after them.", "values": {"electronic_permittivity": 10.5, "refractive_index": 3.24, "principal_refractive_indices": [2.714, 3.389, 3.556], "birefringence": 0.842, "reflectance_below_the_gap": 0.279, "electronic_polarisability_Å3_per_formula_unit": 18.5, "electronic_permittivity_tensor": [[8.29, 0, -1.72], [0, 12.6, 0], [-1.72, 0, 10.6]], "born_charges_e": [{"site": "Pb", "mean": 3.07, "tensor": [[4.33, 0, -0.18], [0, 3.03, 0], [0, 0, 1.84]]}, {"site": "S1", "mean": 0.3, "tensor": [[0.81, 0, -0.21], [0, 0.44, 0], [-2.14, 0, -0.36]]}, {"site": "S2", "mean": 0.02, "tensor": [[-0.94, 0, 0.14], [0, 0.1, 0], [1.89, 0, 0.9]]}, {"site": "S3", "mean": -3.38, "tensor": [[-4.2, 0, 0.25], [0, -3.57, 0], [0.25, 0, -2.39]]}]}, "structure": {"cell": {"a": 5.619, "b": 4.015, "c": 9.341, "beta": 105.21}, "sites": [["Pb", "2e", 0.1986, 0.25, 0.3607], ["S", "2e", 0.3483, 0.25, 0.861], ["S", "2e", 0.6947, 0.25, 0.9429], ["S", "2e", 0.7241, 0.25, 0.4414]], "relaxed_in": "r²SCAN+rVV10", "starting_structure": "a calculated one from the Alexandria database"}, "ground_state": {"method": "r²SCAN+rVV10", "program": "dft", "energy_above_hull_meV_per_atom": 84, "magnetic_order": "none"}, "notes_on_the_results": {"notes": ["Light that passes straight through the layers has indices of 2.830 and 3.556, which differ by 0.726.", "Where the gap without exact exchange is narrow or closed, as it is here, HSE06's electronic permittivity can be far off. In our test on PbS, as HSE06 relaxed it, it was 24% too low."]}, "run_times": {"this_property": ["HSE06 single point (8 atoms, 48 k-points): 16 s on 16 vCPUs (AMD EPYC).", "HSE06 DFPT permittivity and Born charges with their ground state (8 atoms, 48 k-points): 17 min on 16 vCPUs (AMD EPYC).", "HSE06 DFPT permittivity and Born charges with their ground state (8 atoms, 150 k-points, 1,152-point k-mesh for the field's response in a reduced basis, 2,816-point k-mesh for the sum of the electric susceptibility, 18-point k-mesh for the exact exchange in that response): 56 min on 32 vCPUs (Intel Xeon).", "Together these used 34 vCPU-hours."]}}